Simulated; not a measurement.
{"formula": "La6Ge3S14", "space_group": "P3", "property": "band gap", "method": {"name": "HSE06, without phonons or spin–orbit coupling, but for the values that name the coupling", "program": "dft", "known_error": "In our tests on 150 semiconductors to which it gave 1 to 4 eV, HSE06 missed the measured gap by 0.3 eV on average, and was up to about 1 eV too narrow in ionic ones."}, "notes": ["HSE06's band edges were sought on its k-mesh, at points where the ground state's bands lie at or near their edges, and where its own levels pointed to a narrower gap. So a place that symmetry doesn't fix is usually taken from those bands, and is only rough.", "Coordinates of k are in the reciprocal axes of the conventional cell."], "structure": {"cell": {"a": 10.438, "c": 5.851}, "sites": [["La", "3d", 0.0226, 0.4564, 0], ["La", "3d", 0.3071, 0.2085, 0.5097], ["Ge", "1a", 0, 0, 0.0945], ["Ge", "1b", "1/3", "2/3", 0.5842], ["Ge", "1c", "2/3", "1/3", 0.2505], ["S", "1a", 0, 0, 0.7214], ["S", "1b", "1/3", "2/3", 0.212], ["S", "3d", 0.0772, 0.2235, 0.2429], ["S", "3d", 0.1879, 0.7442, 0.7357], ["S", "3d", 0.4109, 0.2463, 0.996], ["S", "3d", 0.5046, 0.0837, 0.4834]], "relaxed_in": "r²SCAN", "starting_structure": "a calculated one from the Alexandria database"}, "values": {"band_gap_eV": 1.93, "gap_type": "indirect", "valence_top_at": "near k = (0.31, 0.31, 0.47)", "conduction_bottom_at": "K", "least_direct_gap_eV": 2.2, "least_direct_gap_at": "K", "band_gap_with_spin_orbit_eV": 1.92}, "ground_state": {"method": "r²SCAN", "program": "dft", "energy_above_hull_meV_per_atom": 4, "band_gap_eV": 1.5, "magnetic_order": "none"}, "notes_on_the_results": {"notes": ["The gap with spin–orbit coupling is HSE06's, less the 0.01 eV that the coupling takes from the gap in r²SCAN on this structure."]}, "run_times": {"this_property": ["HSE06 single point with band energies (23 atoms, 36 k-points, bands at 6 k-points): 81 s on 32 vCPUs (AMD EPYC).", "r²SCAN+SOC single point with band energies (23 atoms, 24 k-points, with a search for the band edges over many further k-points): 2.5 min on 16 vCPUs (AMD EPYC).", "Together these used 84 vCPU-minutes.", "Of these, the runs added for a study of the band edges with spin–orbit coupling (methods run: r²SCAN+SOC) used 41 vCPU-minutes.", "A calculation may also rest on runs that weren't added for it."]}}